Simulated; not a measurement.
{"formula": "SmGdV2O8", "space_group": "I-4m2", "property": "Mössbauer parameters", "of": {"nucleus": "155Gd"}, "method": {"name": "r²SCAN", "program": "our DFT code", "known_error": "In our tests its isomer shifts missed 17 measured ones by 0.02 mm/s on average, of a range of 0.7."}, "notes": ["The parameters are for atoms at rest. Velocities are for the γ ray of 86.5 keV. The coupling is eQVzz, for the ground level's tabulated quadrupole moment Q of +1270 mb (Stone, IAEA, INDC(NDS)-0833, 2021).", "Spin–orbit coupling is left out, which can move the gradients at and beside Gd. In our tests it moved some heavy elements' by next to nothing, and Bi's in Bi₂Se₃ by over half.", "The gradients are those of the magnetic state, whose order, uneven filling of the orbitals or slight distortion can give a site a gradient or an asymmetry that the structure's symmetry forbids.", "The remaining notes are on the crystal's structure and ground state.", "Sm is calculated as trivalent, with its 4f electrons held in the core, so their moment and levels are left out. Its PAW file is pslibrary's, regenerated with an added f projector that was set by agreement with VASP.", "Sm's empty 4f level may really lie below the conduction band, and narrow the gap.", "The gap in r²SCAN is usually too narrow, unless a real 4f level lies inside it.", "r²SCAN can choose the wrong magnetic order, or give one to a crystal that really has none."], "caution": "The crystal's structure or ground state is in some doubt; see the notes after the results.", "structure": {"cell": {"a": 7.243, "c": 6.354}, "sites": [["Sm", "2a", 0, 0, 0], ["Gd", "2c", 0, 0.5, 0.25], ["V", "2b", 0, 0, 0.5], ["V", "2d", 0, 0.5, 0.75], ["O", "8i", 0.1824, 0, 0.6706], ["O", "8i", 0.319, 0, 0.0779]], "relaxed_in": "r²SCAN", "starting_structure": "a guess, made by putting other elements into another crystal's structure, and relaxing or resizing it with learned potentials"}, "values": {"sites": {"Gd": {"isomer_shift_mm_per_s": 0.61, "quadrupole_coupling_mm_per_s": 2.13, "Vzz_1e21_V_per_m2": 4.83, "asymmetry": 0, "Vzz_axis": "along c"}}}, "ground_state": {"method": "r²SCAN", "program": "our DFT code", "energy_above_hull_meV_per_atom": 0, "magnetic_order_without_the_4f_moments_of_Sm": "ferromagnetic", "kind_of_order_is_decided_in_this_method": false}, "notes_on_the_results": {"notes": ["No hyperfine field is given, since in our tests at Eu and Gd its contact part was 3 to 8 times the whole measured field.", "The isomer shift is against a source in SmPd₃, from the density at the nucleus by a straight line that is fitted to the measured shifts of 17 sites. Thirteen of those sites are in closely related silicides, and none is in an oxide. In our tests on three metals, Vzz was 0.4 to 1.6 times the measured one. Any hyperfine field from the 4f moments of Sm is left out.", "The remaining notes are on the crystal's structure and ground state.", "The magnetic order is undecided, since the lowest states are too close to rank with confidence."]}, "run_times": {"this_property": ["Our DFT code, r²SCAN single point with electric field gradients (12 atoms, 256 k-points, spin-polarised): 31 s on 4 vCPUs (AMD EPYC)."]}}